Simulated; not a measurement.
{"formula": "HfTiNi2", "space_group": "R-3m", "property": "optical response and colour of a metal", "method": {"name": "r²SCAN", "program": "dft", "known_error": "In our tests on 21 metals, its reflectance near 633 nm missed the measured one by 4 percentage points in the median, but by 19 to 28 in copper, TiN and AuAl₂, and in an earlier test by 38 in VN."}, "notes": ["The spectrum is that of independent particles, without local fields or spin–orbit coupling. The free electrons' damping isn't calculated, but taken as 0.1 eV. The transitions between bands are smeared by 0.1 eV, and their lifetimes, which would smooth peaks and dips, are left out.", "A reflectance is a flat surface's at normal incidence, and the colour is that of its mirror reflection in daylight. They and ε are means over polarisations. The film is free-standing and has that mean ε, and the sunlight is AM1.5G. The sphere is far smaller than the wavelength, and a value for a range is a mean over photon energy.", "The lowest plasmon is taken as the first energy at which ε₁ rises through zero with an ε₂ under 2, or under 5 if that zero is sharp. The strongest peak of energy loss can lie far higher. Over 8 eV ε₁ often grazes zero, so the plasmon can be many eV wide, and another zero could have counted. Its energy hasn't been tested against measurement."], "values": {"unscreened_plasma_energy_of_free_electrons_eV": 2.95, "least_unscreened_plasma_energy_over_polarisations_eV": 2.65, "polarisation_of_plasmon_and_onset": "across c", "lowest_plasmon_eV": 15.35, "interband_onset_eV": null, "reflectance_percent": {"450 nm": 42, "550 nm": 52, "633 nm": 53, "650 nm": 52}, "permittivity_at_633_nm": {"ε1": 3.5, "ε2": 22}, "interband_ε2": {"0.5 eV": 76, "0.75 eV": 57, "1 eV": 29, "1.25 eV": 34, "1.5 eV": 23, "2 eV": 23, "3 eV": 13, "5 eV": 10}, "colour_CIELAB": {"L*": 77, "a*": -2, "b*": 9, "C*": 10}, "sunlight_absorbed_by_an_opaque_piece_percent": 44, "daylight_through_a_10_nm_film_percent": 24, "width_of_hyperbolic_range_eV": 0.0, "absorption_of_a_small_sphere_in_water_um2_per_um3": {"400 to 700 nm": 15, "700 to 1350 nm": 5.4}, "mean_interband_ε2_from_800_to_2500_nm": 42}, "structure": {"cell": {"a": 4.162, "c": 11.998}, "sites": [["Hf", "3a", 0, 0, 0], ["Ti", "3b", 0, 0, 0.5], ["Ni", "6c", 0, 0, 0.2173]], "relaxed_in": "r²SCAN", "starting_structure": "a calculated one from the Alexandria database"}, "ground_state": {"method": "r²SCAN", "program": "dft", "energy_above_hull_meV_per_atom": 62, "magnetic_order": "none"}, "notes_on_the_results": {"notes": ["The free electrons' plasma energy is 2.95 eV (3.1 across c and 2.6 along c). The plasmon is given for light polarised across c, where the crystal conducts best. That polarisation's ε₁ first rises through zero at 0.44 eV, but with an ε₂ of 98 that is too damped to count as a plasmon. The lowest zero that is sharp, or has little loss, is the plasmon at 15.35 eV.", "Up to 8 eV, the mean ε₂ of the transitions between bands has a local peak of 20 at 3.7 eV. For light polarised across c, the ε₂ of the transitions between bands is already over 1 at 0.3 eV, the lowest energy that is looked at, so no onset is given. A clear window, in which it stays under 1 just above the plasmon, is looked for only where the plasmon lies under 5 eV.", "Between 0.5 and 5 eV, a small sphere of it in water absorbs with its most prominent peak at 2.65 eV, where its cross-section for each volume is 20 μm² per μm³ and ε is 0.04 + 12i for the polarisation that absorbs most. By 5 eV that cross-section has risen further, to 53. The sphere's plasmon needs ε₁ near −3.5 and a small ε₂.", "From 0.86 eV to 1.59 eV, ε₁ is negative for one polarisation and positive for another, and that is the widest of several such stretches. But to count as hyperbolic it has to be larger in size than ε₂ in both, and no such range is 0.05 eV wide. Within that stretch it comes nearest at 0.97 eV, where ε is −9.9 + 33i across c and 8.2 + 27i along c.", "The remaining notes are on the crystal's structure and ground state.", "Another structure of this formula, one from Alexandria in space group P2_1/m, lies 61 meV per atom below the crystal."]}, "run_times": {"this_property": ["r²SCAN single point with independent-particle optics (4 atoms, 11×11×11 k-mesh, 77 bands, k·p interpolation between the k-points): 93 s on 4 vCPUs (Intel Xeon)."]}}